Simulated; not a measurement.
{"formula": "SrIrIn4", "space_group": "Pmma", "property": "vacancy", "of": {"defect": "Ir vacancy", "charge": 0}, "method": {"name": "r²SCAN supercell, relaxed in a fixed cell", "program": "dft", "known_error": "In 25 pure metals the vacancy's energy was 0.3 eV from the measured one on average and up to 1.1 eV off; no alloy or metallic compound was checked, and of magnetic compounds only two oxides, whose O vacancies were 0.3 and 0.9 eV too high."}, "notes": ["It is in a supercell of 48 atoms that repeats every 11.6 Å.", "In the compound the chemical potential of Ir is at most its element's, and wherever it is lower, the vacancy costs less by as much.", "The values leave out spin–orbit coupling."], "structure": {"cell": {"a": 8.693, "b": 4.346, "c": 7.695}, "sites": [["Sr", "2e", 0.25, 0, 0.3948], ["Ir", "2e", 0.25, 0, 0.8107], ["In", "2a", 0, 0, 0], ["In", "2f", 0.25, 0.5, 0.0589], ["In", "4j", 0.067, 0.5, 0.6918]], "relaxed_in": "r²SCAN", "starting_structure": "a calculated one from the Materials Project"}, "values": {"formation_energy_with_its_atom_put_in_its_element_eV": 1.37, "the_same_with_no_atom_moved_eV": 1.66, "element_as": "fcc Ir (space group Fm-3m)", "change_of_net_moment_muB": 0.0}, "ground_state": {"method": "r²SCAN", "program": "dft", "energy_above_hull_meV_per_atom": 0, "magnetic_order": "none"}, "notes_on_the_results": {"notes": ["Relaxing moves the nearest atoms: 8 In by between 0.26 Å inwards and 0.05 Å outwards.", "A learned potential (PET-OMat) gave DFT its first guess, and found no other low minimum by pushing the atoms around this vacancy."]}, "run_times": {"this_property": ["The learned potential PET-OMat, relaxations of a supercell with a vacancy (47 atoms, 1 defect position): 37 s on 16 vCPUs (AMD EPYC).", "r²SCAN relaxation in a fixed cell, 2 runs (16 k-points): 45 s (48 atoms, 4 steps) and 49 s (47 atoms, 5 steps) on 16 vCPUs (AMD EPYC).", "r²SCAN single point, 5 runs: from 14 s (12 atoms, 500 k-points) to 96 s (47 atoms, 5×5×5 k-mesh) on 16 vCPUs (AMD EPYC), summing to 4.1 min.", "r²SCAN single point (12 atoms, 64 k-points): 16 s on 4 vCPUs (AMD EPYC).", "Together these used 1.7 vCPU-hours.", "Its runs, timed or not, include those on the perfect crystal, but not any shared ones behind its element's energy."]}}